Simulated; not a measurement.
{"formula": "C7H6S4", "space_group": "P2_1/c", "property": "effective masses", "method": {"name": "r²SCAN+rVV10 without spin–orbit coupling or phonons, as the bare bands' conductivity masses, averaged over each edge's carriers at 300 K", "program": "The DFT code and BoltzTraP2 26.3.1"}, "notes": ["A carrier's mass is the harmonic mean over directions.", "The distance to the next band is the least at one k-point, among the states within 0.1 eV of the edge.", "Values are capped at 50 mₑ. A heavier mass is only rough, and the interpolation's noise can make it far too light.", "Coordinates of k are in the reciprocal axes of the conventional cell.", "The remaining notes are on the crystal's structure and ground state.", "In a crystal of molecules, the gap in r²SCAN+rVV10 was typically 35 to 45% narrower than by G₀W₀ in our tests."], "structure": {"cell": {"a": 8.178, "b": 10.179, "c": 10.143, "beta": 92.33}, "sites": [["C", "4e", 0.0598, 0.0773, 0.29], ["C", "4e", 0.1241, 0.1542, 0.9454], ["C", "4e", 0.1593, 0.0964, 0.4149], ["C", "4e", 0.1868, 0.2127, 0.4809], ["C", "4e", 0.2392, 0.5094, 0.9825], ["C", "4e", 0.325, 0.0262, 0.5968], ["C", "4e", 0.3532, 0.7257, 0.0852], ["H", "4e", 0.0196, 0.127, 1.0038], ["H", "4e", -0.0047, 0.6687, 0.2459], ["H", "4e", -0.0392, 0.4926, 0.8054], ["H", "4e", 0.1349, 0.0366, 0.213], ["H", "4e", 0.2182, 0.0787, -0.0398], ["H", "4e", 0.083, 0.1526, 0.8419], ["S", "4e", 0.2406, 0.675, 0.9458], ["S", "4e", 0.3099, 0.1922, 0.6236], ["S", "4e", 0.4017, 0.6185, 0.6129], ["S", "4e", 0.4149, 0.5977, 0.1897]], "relaxed_in": "r²SCAN+rVV10", "starting_structure": "a measured one from the Crystallography Open Database"}, "values": {"electron_mass_mₑ": 3.0, "electron_masses_by_direction_mₑ": {"along b": 1.8, "along c": 2.3, "along a": "over 50"}, "electron_density_of_states_mass_mₑ": 4.6, "effective_density_of_conduction_states_at_300_K_per_cm3": 2.5e+20, "conduction_bottom_at": "zone-boundary point k = (0.5, 0, 0)", "distance_to_the_next_conduction_band_eV": 0.14, "hole_mass_mₑ": 4.1, "hole_masses_by_direction_mₑ": {"along b": 2.8, "at 4° from the normal to the bc plane": 4.0, "at 4° from c": 8.7}, "hole_density_of_states_mass_mₑ": 5.2, "effective_density_of_valence_states_at_300_K_per_cm3": 3e+20, "valence_top_at": "near k = (0.5, 0.39, 0)", "distance_to_the_next_valence_band_eV": 0.0}, "ground_state": {"method": "r²SCAN+rVV10", "program": "dft", "energy_above_hull_meV_per_atom": 159, "magnetic_order": "none"}, "notes_on_the_results": {"notes": ["Electrons, whose edge lies at the zone-boundary point k = (0.5, 0, 0): 1.81 mₑ along b, 2.34 along c and 53 along a, with a harmonic mean of 3.00. Their density-of-states mass, with all bands and valleys, is 4.61 mₑ. At the edge's own wavevector, the next band lies 0.42 eV higher. Among the states within 0.1 eV of the edge, that vertical distance falls to about 0.14 eV.", "The remaining notes are on the crystal's structure and ground state.", "Its volume ends 7% smaller than in the measured structure from which it began. The calculation leaves out thermal and zero-point expansion."], "on_the_method": {"known_error": "We have no test on crystals of molecules or on bands as narrow as its electrons' and holes', whose masses depend strongly on the functional, and whose real carriers often hop as small polarons."}}, "run_times": {"this_property": ["r²SCAN+rVV10 single point with band energies, 7 runs (68 atoms, 12 k-points): from 14 s (bands at 22 k-points) to 2.9 min (bands at 320 k-points) on 16 vCPUs, summing to 7.4 min.", "BoltzTraP2, band interpolation and Boltzmann transport (68 atoms, 9 bands, 627 irreducible k-points): 9 s on 4 vCPUs (AMD EPYC).", "Together these used 2.0 vCPU-hours."]}}